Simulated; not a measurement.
{"formula": "Pd2InSn", "space_group": "Imma", "property": "Mössbauer parameters", "of": {"nucleus": "119Sn"}, "method": {"name": "r²SCAN", "program": "dft", "known_error": "In our tests its isomer shifts missed 27 measured ones by 0.12 mm/s on average, and its splittings were typically a quarter off, and too large for tin(II)."}, "notes": ["The parameters are for atoms at rest. Velocities are for the γ ray of 23.87 keV. The splitting has the sign of eQVzz, for the excited level's tabulated quadrupole moment Q of −132 mb (Stone, IAEA, INDC(NDS)-0833, 2021).", "The isomer shift is against CaSnO₃ or SnO₂, from the density at the nucleus by a straight line that is fitted to the measured shifts of 27 sites. How well it ranks similar crystals hasn't been tested.", "Spin–orbit coupling is left out, which can move the gradients at and beside In and Sn. In our tests it moved some heavy elements' by next to nothing, and Bi's in Bi₂Se₃ by over half."], "structure": {"cell": {"a": 5.191, "b": 5.185, "c": 11.122}, "sites": [["Pd", "4e", 0, 0.25, 0.0783], ["Pd", "4e", 0, 0.25, 0.5795], ["In", "4e", 0, 0.25, 0.3337], ["Sn", "4e", 0, 0.25, 0.8365]], "relaxed_in": "r²SCAN", "starting_structure": "a calculated one from the Alexandria database"}, "values": {"sites": {"Sn": {"isomer_shift_mm_per_s": 1.97, "quadrupole_splitting_mm_per_s": 0.95, "Vzz_1e21_V_per_m2": -11.3, "asymmetry": 0.31, "Vzz_axis": "along c (towards a neighbouring Pd)"}}}, "ground_state": {"method": "r²SCAN", "program": "dft", "energy_above_hull_meV_per_atom": 69, "magnetic_order": "none"}, "notes_on_the_results": {"notes": ["By Löwdin's projections, Sn's valence shell holds 1.41 s and 2.55 p electrons, of which the p orbital along the axis of Vzz holds 0.96 electrons, and the two across it 0.80 each on average. These counts move charge from anions to cations, so they compare only between sites with like neighbours, and to about 0.03 electron. In our tests an imbalance of under 0.2 electron followed the gradient poorly. In a few test crystals an s electron was worth about +3.6 mm/s of shift, and a p electron −0.4.", "The remaining notes are on the crystal's structure and ground state.", "Another structure of this formula, one from Alexandria in space group P2_1/c, lies 45 meV per atom below the crystal."]}, "run_times": {"this_property": ["r²SCAN single point with electric field gradients, 2 runs (8 atoms): 9 s (1,152 k-points) and 15 s (2,880 k-points) on 16 vCPUs (Intel Xeon).", "r²SCAN single point (8 atoms, 600 k-points): 29 s on 4 vCPUs (Intel Xeon).", "Together these used 8.3 vCPU-minutes."]}}